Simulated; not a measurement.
{"formula": "TlBa2Cr2F11", "space_group": "I4/mmm", "property": "Bader charges", "method": {"name": "r²SCAN+U (U = 1 eV on Cr), with Bader's analysis of the density", "program": "our DFT code", "known_error": "In our tests on over 100 crystals, our DFT code's and VASP's mean charges of an element differed by 0.01 e in the median, and by about 0.3 e at most, in perchlorates, where our DFT code's match a calculation with all the electrons."}, "notes": ["A Bader charge is not an oxidation state: in a salt it's usually smaller, and in an alloy it also counts how the atoms share the space.", "Our own script averages the atoms' charges, and gives any maximum of the density on a bond between two like atoms of a non-metal or metalloid to those atoms.", "The values leave out spin–orbit coupling.", "The remaining notes are on the crystal's structure and ground state.", "In our tests on five chlorides and bromides, the gap in r²SCAN with a U was up to 1.5 eV too narrow. We have tested no fluoride, whose gap may be several eV too narrow.", "r²SCAN+U can choose the wrong magnetic order, or give one to a crystal that really has none."], "structure": {"cell": {"a": 5.916, "c": 15.27}, "sites": [["Tl", "2a", 0, 0, 0], ["Ba", "4d", 0, 0.5, 0.25], ["Cr", "4e", 0, 0, 0.376], ["F", "2b", 0, 0, 0.5], ["F", "4e", 0, 0, 0.2513], ["F", "16m", 0.228, 0.228, 0.3682]], "relaxed_in": "r²SCAN+U (U = 1 eV on Cr)", "starting_structure": "a calculated one, made by putting other elements into a structure from the Materials Project or the Crystallography Open Database and relaxing it with the learned potential PET-OMat"}, "values": {"mean_charges_e": {"Tl": 0.94, "Ba": 1.74, "Cr": 2.04, "F": -0.77}, "mean_basin_volumes_Å3": {"Tl": 33.3, "Ba": 22.5, "Cr": 7.4, "F": 14.7}}, "ground_state": {"method": "r²SCAN+U", "program": "our DFT code", "energy_above_hull_meV_per_atom": 10, "magnetic_order": "antiferromagnetic"}, "notes_on_the_results": {"notes": ["The basins leave out 5% of the cell, where the density is under 0.001 electrons per bohr³."]}, "run_times": {"this_property": ["Our DFT code, r²SCAN+U single point with Bader charges (16 atoms, 147 k-points, spin-polarised): 83 s on 4 vCPUs (Intel Xeon)."]}}